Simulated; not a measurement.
{"formula": "YI2", "space_group": "R3m", "property": "band gap", "method": {"name": "HSE06, without phonons or spin–orbit coupling, but for the values that name the coupling", "program": "dft", "known_error": "We have no test on such magnets, and in our tests on 44 magnetic insulators of 3d metals HSE06 missed the measured gap by 0.7 eV on average."}, "notes": ["Whether the gap is direct is judged in the zone of the magnetic cell, which is 4 times as large as the crystal's primitive cell and folds its bands.", "That is with the moments along c, and is only an estimate, since a magnet's band edges may be other states in the two methods.", "The remaining notes are on the crystal's structure and ground state.", "r²SCAN+rVV10 can choose the wrong magnetic order, or give one to a crystal that really has none."], "caution": "The crystal's structure or ground state is in some doubt; see the notes after the results.", "structure": {"cell": {"a": 4.061, "c": 22.606}, "sites": [["Y", "3a", 0, 0, 0], ["I", "3a", 0, 0, 0.2438], ["I", "3a", 0, 0, 0.423]], "relaxed_in": "r²SCAN+rVV10", "starting_structure": "a calculated one from the Alexandria database"}, "values": {"band_gap_eV": 0.93, "gap_type": "indirect, but nearly direct", "least_direct_gap_eV": 0.94, "band_gap_with_spin_orbit_eV": 0.91, "sizes_of_the_largest_moments_within_atomic_spheres_μB": {"Y": 0.37}}, "ground_state": {"method": "r²SCAN+rVV10", "program": "dft", "energy_above_hull_meV_per_atom": 0, "band_gap_eV": 0.64, "band_gap_with_spin_orbit_eV": 0.62, "magnetic_order": "antiferromagnetic"}, "notes_on_the_results": {"notes": ["The gap with spin–orbit coupling is HSE06's, less the 0.02 eV that the coupling takes from the gap in r²SCAN+rVV10 on this structure.", "The remaining notes are on the crystal's structure and ground state.", "In its magnetic order, a distortion shifts atoms by up to 0.01 Å, which is averaged out in the structure that is given."]}, "run_times": {"this_property": ["HSE06 single point with band energies (12 atoms, 24 k-points, bands at 5 k-points, spin-polarised): 2.6 min on 16 vCPUs (Intel Xeon)."]}}